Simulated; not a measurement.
{"formula": "Sr3Ce2ZrAs6", "space_group": "C2/m", "property": "effective masses", "method": {"name": "r²SCAN+rVV10 without spin–orbit coupling or phonons, as the bare bands' conductivity masses, averaged over each edge's carriers at 300 K", "program": "The DFT code and BoltzTraP2 26.3.1"}, "notes": ["A carrier's mass is the harmonic mean over directions.", "The distance to the next band is the least at one k-point, among the states within 0.1 eV of the edge.", "A density-of-states mass gives the effective density of states at 300 K, and can lie under the conductivity mass where a band isn't parabolic.", "Spin–orbit coupling splits a degenerate valence top, and can make the holes' density-of-states mass lighter.", "Coordinates of k are in the reciprocal axes of the conventional cell.", "The remaining notes are on the crystal's structure and ground state.", "r²SCAN leaves the 4f electron of trivalent Ce at the Fermi level, which can make an insulator a metal. A partly filled 4f shell has several states in r²SCAN, and a calculation can end in one that is up to 0.1 eV per atom above the lowest."], "caution": "Some of these results are doubtful; see the notes after them.", "values": {"electron_mass_mₑ": 14, "electron_masses_by_direction_mₑ": {"at 16° from the normal to the ab plane": 12, "along b": 16, "at 16° from a": 17}, "electron_density_of_states_mass_mₑ": 12, "effective_density_of_conduction_states_at_300_K_per_cm3": 1e+21, "conduction_bottom_at": "near k = (0.68, 0, −0.36)", "distance_to_the_next_conduction_band_eV": 0.0, "hole_mass_mₑ": 0.9, "hole_masses_by_direction_mₑ": {"along b": 0.77, "along a": 0.78, "normal to the ab plane": 1.3}, "hole_density_of_states_mass_mₑ": 1.5, "effective_density_of_valence_states_at_300_K_per_cm3": 4.7e+19, "valence_top_at": "Γ", "distance_to_the_next_valence_band_eV": 0.0}, "structure": {"cell": {"a": 7.296, "b": 12.639, "c": 7.468, "beta": 109.04}, "sites": [["Sr", "2a", 0, 0, 0], ["Sr", "4g", 0, 0.3316, 0], ["Ce", "4h", 0, 0.1664, 0.5], ["Zr", "2d", 0, 0.5, 0.5], ["As", "4i", 0.2513, 0, 0.718], ["As", "8j", 0.2333, 0.3391, 0.7175]], "relaxed_in": "r²SCAN+rVV10", "starting_structure": "a calculated one from the Alexandria database"}, "ground_state": {"method": "r²SCAN+rVV10", "program": "dft", "energy_above_hull_meV_per_atom": 5, "magnetic_order": "none"}, "notes_on_the_results": {"notes": ["Two bands meet at the valence top, to within 5 meV.", "HSE06 puts the conduction bottom at zone-boundary point k = (0, 1, 0), so the electrons' masses may differ from these.", "The conduction band may be cerium's 4f, which r²SCAN misplaces.", "A check of the slopes at some points suggests that the interpolation makes the electrons about 9% too heavy.", "The remaining notes are on the crystal's structure and ground state.", "At its size, the gap in r²SCAN+rVV10 is typically 20 to 40% too narrow, by our tests, and can be under half the real one.", "Its Ce comes out tetravalent, with no moment, which is doubtful in a compound without N, O, F or Cl: in our tests Ce was trivalent in all 30 such compounds that had a gap and a measured structure, though most of their formulas ask for that. So the real crystal, if it exists, may have moments on Ce, and then a narrower gap or none, whatever the method's usual error."], "on_the_method": {"known_error": "We have no test on bands as narrow as its electrons', whose masses depend strongly on the functional, and whose real carriers often hop as small polarons."}}, "run_times": {"this_property": ["r²SCAN+rVV10 single point with band energies, 6 runs (12 atoms, 80 k-points): from 13 s (bands at 260 k-points) to 29 s (bands at 55 k-points) on 16 vCPUs, summing to 1.9 min.", "r²SCAN+rVV10 single point with band energies (12 atoms, 80 k-points, bands at 1 k-point): 16 s on 4 vCPUs (AMD EPYC).", "BoltzTraP2, band interpolation and Boltzmann transport (12 atoms, 18 bands, 683 irreducible k-points): 40 s on 4 vCPUs (AMD EPYC).", "Together these used 34 vCPU-minutes."]}}